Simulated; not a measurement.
{"material": "amorphous Ge₂₇In₁₈Se₂₉Te₂₆", "family": "infrared chalcogenide glasses", "design": {"base": "Ge", "second": "In", "second_percent": 18, "third": "Te", "third_percent": 26, "fourth": "Se", "fourth_percent": 29}, "nominal_atomic_percent": {"Ge": 27.0, "In": 18.0, "Se": 29.0, "Te": 26.0}, "method": "One cell of this glass, which learned potentials quenched from the melt and DFT then relaxed. One cell's values scatter about the glass's. The melts were cooled under a load, which was chosen to bring six trial glasses near their measured densities. So fast a quench leaves more disorder than a real glass has, and the composition may really crystallise or unmix. VASP then calculated the cells in r²SCAN+rVV10 at one k-point, without spin. A cell counts as relaxed if no force is over 0.15 eV/Å. A learned potential proposes how the ions follow a strain or a field, and directions in which it slides are pinned. That can leave one cell's modulus a fifth too high. The moduli are Voigt's averages, an upper bound. Neighbours are counted within 0.4 Å of the sum of their covalent radii but not across four-membered rings, and their means are over the atoms. The mean bond length averages each kind of bond's median. The formation energy is from the elements' crystals and molecules, whose runs had their own cutoff and k-meshes, with no correction. The electrons' responses are plain r²SCAN's. The spectrum is of independent electrons on a finer mesh, with the empty bands raised by HSE06's shift. Tauc's line is fitted where α is 100,000 to 400,000 per cm. The index is at 1550 nm, from that spectrum alone. The index leaves out the defects' absorption, below the Tauc gap or under 0.25 eV in r²SCAN. A nearly gapless cell's index can be a fifth from the others'.", "check_against_measurements": {"summary": "Against measurements on chalcogenide films and glasses, this method's mean error, and its root-mean-square error in a change, were: density 3% low and 4% (32 cases, and 1 with no value); Young's modulus 14% low and 20% (32 cases); index 7% high and 11% (18 cases); dielectric constant κ 4% high and 24% (8 cases, and 2 with no value); Tauc gap 22% low and 29% (27 cases). Over amorphous materials of all sorts, they were 1% high and 2% for 50 bond lengths, and 1% high and 13% for 53 coordination numbers. Between like materials the Tauc gap did no better than predicting no change. There were too few cases to judge dielectric constant κ. No formation energy or thermal conductivity was compared.", "properties": {"density": {"bar": "met", "least_change_taken_as_resolved": "10%"}, "Young's modulus": {"bar": "missed, with an error in a change of 20%, against a bar of 13% and 44% for predicting no change", "least_change_taken_as_resolved": "22%"}, "refractive index": {"bar": "missed, with an error in a change of 11%, against a bar of 3.5% and 22% for predicting no change", "least_change_taken_as_resolved": "13%"}, "mean bond length": {"bar": "missed, with an error in a change of 2.7% among films, against a bar of 2% and 22% for predicting no change", "least_change_taken_as_resolved": "4%"}, "mean coordination number": {"bar": "missed, with an error in a change of 13% (15% among films), against a bar of 10% and 69% for predicting no change", "least_change_taken_as_resolved": "17%"}}, "failed": {"Tauc gap, between like materials": "an error in a change of 29%, against a bar of 9% and 24% for predicting no change"}}, "atoms_in_the_cell": {"Ge": 27, "In": 18, "Se": 29, "Te": 26}, "density_g_per_cm3": 5.301, "youngs_modulus_gpa": 27.907, "mean_coordination": 3.26, "mean_bond_length_angstrom": 2.677, "formation_energy_ev_per_atom": -0.21, "bulk_modulus_gpa": 22.533, "shear_modulus_gpa": 10.787, "failures": [], "structure_from_the_learned_potential": {"cubic_cell_side_angstrom": 14.465, "positions_angstrom": {"Ge": [[4.314, 9.4, 4.739], [9.998, 3.167, 2.439], [10.594, 3.359, 6.047], [10.576, 8.052, 5.072], [13.997, 7.781, 5.408], [5.701, 0.68, 2.522], [9.556, 10.534, 8.712], [4.135, 10.845, 1.57], [3.165, 0.198, 6.044], [13.276, 9.679, 1.657], [13.01, 2.569, 13.516], [3.509, 2.678, 3.905], [3.252, 14.074, 9.781], [8.207, 10.781, 6.571], [3.069, 7.761, 9.447], [6.272, 5.239, 10.583], [1.911, 10.897, 12.268], [13.893, 13.523, 4.626], [13.558, 4.926, 13.223], [4.279, 6.761, 4.13], [0.815, 2.864, 8.322], [3.981, 13.165, 2.449], [3.039, 13.076, 13.188], [11.719, 9.086, 9.088], [9.976, 11.117, 0.627], [14.088, 5.613, 10.915], [12.249, 2.456, 1.461]], "In": [[14.285, 0.536, 12.314], [6.803, 7.358, 1.982], [11.349, 11.845, 12.861], [12.354, 5.72, 3.201], [8.098, 14.308, 8.244], [12.573, 13.132, 7.93], [9.653, 4.758, 13.439], [14.441, 3.331, 5.455], [7.027, 6.948, 6.789], [0.431, 11.601, 2.918], [3.263, 4.828, 12.291], [7.069, 12.239, 12.2], [8.695, 8.476, 12.371], [2.06, 8.037, 0.427], [0.98, 10.679, 8.004], [9.955, 13.957, 4.236], [9.489, 0.235, 0.425], [11.471, 2.918, 9.799]], "Se": [[4.151, 2.458, 1.68], [10.904, 2.539, 12.355], [2.295, 9.608, 2.613], [14.166, 8.832, 14.069], [12.361, 5.319, 9.348], [13.923, 3.646, 2.663], [9.139, 9.994, 4.573], [10.139, 12.892, 9.162], [6.604, 5.942, 4.321], [13.785, 12.606, 13.096], [9.111, 1.997, 4.404], [1.343, 3.971, 10.532], [11.745, 12.498, 5.439], [7.71, 13.121, 5.936], [5.33, 13.428, 13.872], [5.242, 1.431, 4.984], [7.862, 6.668, 14.189], [1.599, 1.263, 4.373], [2.518, 0.723, 12.035], [0.613, 13.084, 6.82], [13.305, 11.085, 9.469], [12.998, 5.654, 5.877], [11.809, 5.981, 14.425], [14.125, 7.645, 2.962], [7.866, 10.368, 14.132], [9.83, 5.394, 3.173], [10.869, 9.185, 1.716], [12.473, 9.433, 5.986], [12.46, 1.742, 6.121]], "Te": [[11.383, 9.152, 11.901], [0.69, 7.96, 10.78], [1.774, 8.396, 6.505], [4.751, 7.171, 11.629], [1.413, 5.12, 14.422], [5.857, 9.549, 7.026], [5.479, 3.19, 11.987], [9.102, 2.555, 8.295], [5.544, 4.989, 8.112], [7.4, 10.024, 10.303], [8.159, 2.789, 0.631], [3.488, 12.121, 4.833], [4.229, 6.27, 1.536], [1.74, 13.629, 1.079], [2.714, 4.803, 5.205], [4.067, 9.74, 13.614], [9.441, 13.851, 12.242], [3.244, 10.551, 9.771], [3.291, 1.916, 8.329], [6.04, 14.234, 10.19], [8.395, 12.789, 2.164], [8.834, 5.792, 10.832], [13.559, 0.984, 9.534], [6.271, 9.977, 2.887], [9.666, 7.154, 7.455], [12.013, 14.398, 1.892]]}}, "structure_relaxed_by_dft": {"cubic_cell_side_angstrom": 14.452, "positions_angstrom": {"Ge": [[4.254, 9.257, 4.738], [9.925, 3.298, 2.384], [10.527, 3.15, 5.998], [10.606, 8.001, 5.196], [14.003, 7.682, 5.541], [5.749, 0.721, 2.514], [9.56, 10.56, 8.705], [4.205, 10.787, 1.57], [3.258, 0.018, 6.126], [13.262, 9.615, 1.687], [13.005, 2.656, 13.48], [3.439, 2.556, 3.863], [3.147, 14.199, 9.719], [8.194, 10.803, 6.582], [2.992, 7.792, 9.474], [6.199, 5.291, 10.618], [1.837, 10.997, 12.231], [13.832, 13.351, 4.433], [13.606, 5.017, 13.269], [4.226, 6.565, 4.115], [0.63, 3.021, 8.43], [4.096, 13.15, 2.371], [3.037, 13.115, 13.138], [11.783, 9.16, 9.095], [9.962, 11.221, 0.71], [14.214, 5.753, 11.003], [12.157, 2.523, 1.415]], "In": [[14.267, 0.614, 12.244], [6.897, 7.306, 2.089], [11.311, 11.942, 12.903], [12.506, 5.526, 3.46], [8.046, 14.332, 8.2], [12.374, 13.118, 7.462], [9.69, 4.821, 13.377], [14.426, 2.624, 5.666], [7.013, 6.939, 6.779], [0.509, 11.492, 2.843], [3.274, 4.924, 12.528], [7.024, 12.249, 12.172], [8.733, 8.55, 12.42], [2.097, 7.981, 0.453], [0.928, 10.733, 7.922], [10.251, 14.095, 4.184], [9.274, 0.293, 0.405], [11.494, 2.938, 9.802]], "Se": [[4.137, 2.416, 1.638], [10.868, 2.557, 12.35], [2.367, 9.536, 2.661], [14.133, 8.732, 14.094], [12.397, 5.391, 9.509], [13.847, 3.346, 2.854], [9.094, 9.853, 4.614], [10.139, 12.944, 9.066], [6.632, 5.8, 4.349], [13.793, 12.654, 13.048], [8.952, 2.073, 4.263], [1.697, 4.501, 10.398], [11.725, 12.06, 5.027], [7.793, 13.125, 5.886], [5.322, 13.53, 13.811], [5.279, 1.457, 4.955], [7.903, 6.704, 14.199], [1.748, 0.884, 4.295], [2.511, 0.822, 12.043], [0.582, 13.09, 6.657], [13.207, 11.265, 9.313], [13.133, 5.542, 6.029], [11.807, 6.012, 14.441], [14.09, 7.609, 3.059], [7.881, 10.433, 14.163], [9.949, 5.506, 3.205], [10.853, 9.222, 1.731], [12.522, 9.348, 6.216], [11.992, 1.102, 5.939]], "Te": [[11.404, 9.27, 11.933], [0.611, 8.186, 10.777], [1.817, 8.422, 6.502], [4.758, 7.253, 11.661], [1.375, 5.066, 0.196], [5.861, 9.56, 7.003], [5.483, 3.264, 12.089], [9.046, 2.631, 8.284], [5.501, 4.985, 8.143], [7.402, 10.036, 10.298], [8.077, 2.915, 0.566], [3.933, 12.122, 4.796], [4.351, 6.229, 1.449], [1.779, 13.57, 1.059], [2.445, 4.653, 4.972], [3.994, 9.801, 13.582], [9.351, 13.902, 12.184], [3.184, 10.632, 9.724], [3.099, 2.04, 8.279], [5.972, 14.279, 10.132], [8.379, 12.835, 2.267], [8.79, 5.859, 10.822], [13.502, 0.942, 9.479], [6.287, 9.906, 2.957], [9.661, 7.042, 7.525], [11.921, 14.419, 1.653]]}}, "run_times": ["melt and quench on a learned NEP in LAMMPS, and an anneal on PET-MAD-S 1.6, 6 runs (100 atoms): 1,119 to 1,469 s each on 4 vCPUs (AMD EPYC).", "r²SCAN+rVV10 relaxation in VASP, 6 runs (100 atoms): 616 to 1,877 s each on 16 vCPUs (AMD EPYC).", "r²SCAN response to a field in VASP, 3 runs (100 atoms): 1,764 to 8,513 s each on 16 vCPUs (AMD EPYC).", "r²SCAN+rVV10 force constants in VASP, 2 runs (100 atoms): 509 to 758 s each on 16 vCPUs (AMD EPYC).", "r²SCAN+rVV10 elastic constants in VASP, 6 runs (100 atoms): 638 to 2,024 s each on 16 vCPUs (AMD EPYC, Intel Xeon).", "HSE06 levels in VASP, 4 runs (100 atoms): 159 to 341 s each on 16 vCPUs (AMD EPYC).", "r²SCAN optical spectrum in VASP, 4 runs (100 atoms): 400 to 593 s each on 16 vCPUs (AMD EPYC, Intel Xeon).", "r²SCAN response to a field in VASP, with no result: 130 s on 16 vCPUs (AMD EPYC)."]}